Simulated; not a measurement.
{"formula": "ScRuGa", "space_group": "Imma", "property": "surface energy and work function", "of": {"face": "(0 1 1)", "terminations": ["RuGa2, with Sc at 1.67 Å beneath it as cut", "Sc, with Ru at 0.47 Å beneath it as cut"]}, "method": {"name": "r²SCAN on a slab", "program": "dft", "known_error": "In our r²SCAN tests on four faces of Fe and Ni, work functions were 0.25 to 1.0 eV too low, and Fe's mean surface energy matched measurement; other magnets' are untested."}, "notes": ["The slab was started in the crystal's magnetic order, and no other was tried at the face.", "The surface stress is rough: in our test on one face of a metal, it went from 0.8 to 1.9 N/m with the mesh and the thickness.", "The moments are sizes, for each element's outermost atoms, however deep those lie. Each is within a sphere whose radius is about 0.4 of its atom's shortest bond, so a change in that bond at the face changes the value by that alone.", "The cut breaks 26.2 Sc–Ga (2.99 to 3.12 Å), 13.1 Sc–Ru (2.84 to 3.10 Å), 8.7 Ru–Ga (2.56 Å), 4.4 Ru–Ru (2.73 Å) and 4.4 Sc–Sc (3.34 Å) bonds per nm², for the two new faces together.", "The slab's two sides differ, so its energy and stress are their means, and any pair of numbers is in the order of the terminations.", "The slab is bare and stoichiometric. A learned potential (PET-OMat) chose its cut and starting positions, from which r²SCAN relaxed it, with its middle held. A reconstruction may have been missed, and no other thickness was tried."], "caution": "The crystal's structure or ground state is in some doubt; see the notes after the results.", "values": {"mean_surface_energy_J_per_m2": 1.93, "work_function_eV": [4.66, 3.95], "mean_tensile_surface_stress_averaged_over_directions_N_per_m": 1.7, "outer_atoms_move_out_from_slab_middle_A": [{"Ru": -0.2, "Ga": 0.02}, {"Sc": -0.08}], "moment_within_spheres_of_topmost_atoms_μB": [{"Ru": 0.51}, {"Ru": 0.23}], "their_moment_within_spheres_in_the_crystal_μB": [{"Ru": 0.31}, {"Ru": 0.31}]}, "structure": {"cell": {"a": 5.212, "b": 5.469, "c": 6.896}, "sites": [["Sc", "4e", 0, 0.25, 0.6395], ["Ru", "4a", 0, 0, 0], ["Ga", "4c", 0.25, 0.25, 0.25]], "relaxed_in": "r²SCAN", "starting_structure": "a calculated one from the Alexandria database", "slab": {"atoms": 36, "thickness_A": 12.9, "surface_cell": {"a": 5.11, "b": 8.97, "gamma": 88.7}}}, "ground_state": {"method": "r²SCAN", "program": "dft", "energy_above_hull_meV_per_atom": 37, "magnetic_order": "antiferromagnetic", "kind_of_order_is_decided_in_this_method": false}, "notes_on_the_results": {"notes": ["Another cut of this face gives 1.97 J/m², as the mean of its two sides.", "The remaining notes are on the crystal's structure and ground state.", "The crystal lies 37 meV per atom above another structure of this formula, one built by analogy with a form of ScRuSi, in space group P-62m.", "The magnetic order is undecided, since the lowest states are too close to rank with confidence. DFT often gives a metal weak moments that the real one lacks, so this one's may not be real.", "The ground state leaves out spin–orbit coupling, which is strong on Ru, and can change or remove the moments, and with them the order and any gap."]}, "run_times": {"this_property": ["The learned potential PET-OMat, first guess at the structure, which DFT may not use (12 atoms): 8 s on 4 vCPUs (Intel Xeon).", "The learned potential PET-OMat, screening and relaxations of candidate slabs, 3 runs (at most 96 atoms): from 53 s (1 face) to 3.3 min (12 faces) on 16 vCPUs, summing to 5.4 min.", "r²SCAN relaxation in a fixed cell, 6 runs (spin-polarised, cell with vacuum): from 2.7 min (24 atoms, 64 k-points, 5 steps) to 23 min (72 atoms, 20 k-points, 6 steps) on 16 vCPUs (Intel Xeon), summing to 65 min.", "r²SCAN single point, 10 runs (spin-polarised): from 38 s (12 atoms, 968 k-points) to 11 min (48 atoms, 66 k-points, cell with vacuum) on 16 vCPUs (Intel Xeon), summing to 52 min.", "r²SCAN single point (72 atoms, 42 k-points, spin-polarised, cell with vacuum): 11 min on 32 vCPUs (Intel Xeon).", "Together these used 39 vCPU-hours.", "These runs were for 6 cuts of its faces together."]}}